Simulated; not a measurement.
{"formula": "C6H13O3PSe", "space_group": "Cc", "property": "orbital make-up of the electronic states", "method": {"name": "r²SCAN+rVV10, with Löwdin's projections of the states", "program": "our DFT code", "known_error": "In our tests on 61 crystals, our DFT code and VASP agreed within 0.05 eV on a centre and 1 point on a share nine times in ten, but another choice of orbitals often changes a share by 10 to 60% of itself, and typically moves a centre by 0.1 eV, or by 0.3 for an early metal's d and 0.7 for a metal's p."}, "notes": ["Our DFT code projects the states on free atoms' orbitals, made orthogonal by Löwdin's method, and our own script averages over energy, so counts and shares are approximate.", "A shell's centre is the mean energy of the middle 80% of its filled states, over all its element's atoms, and its marks are the means around their 10% and 90% points. Its count includes its share of the bonds, so a formally empty shell has one too.", "What a shell has below the lowest energy that is counted, as in the 2s bands of N, O and F, is left out, so its count can be short.", "Energies are from the valence-band top, and states are counted down to −12 eV. A shell may have gaps between its marks, so its centre is a mean and needn't be a level. Weight in a distant band can pull a mark far out, and the centre too.", "The shares of the highest filled and the lowest empty state are means over any states that are degenerate with them. Those within 0.3 eV can differ, since a flatter band nearby can outweigh that state.", "The rest of the states lies in shells that aren't named, such as most elements' outer s, or in no orbital, as between the atoms.", "These states are calculated without spin–orbit coupling, which would split Se 4p.", "The remaining notes are on the crystal's structure and ground state.", "In a crystal of molecules, the gap in r²SCAN+rVV10 was typically 35 to 45% narrower than by G₀W₀ in our tests."], "structure": {"cell": {"a": 9.184, "b": 9.3, "c": 11.185, "beta": 100.69}, "sites": [["C", "4a", 0, 0.0193, 0], ["C", "4a", 0.0265, 0.4646, 0.275], ["C", "4a", 0.0897, 0.0627, 0.607], ["C", "4a", 0.1027, 0.1189, 0.9459], ["C", "4a", 0.3751, 0.3963, 0.5413], ["C", "4a", 0.437, 0.4111, 0.9007], ["H", "4a", 0.0252, 0.1522, 0.3729], ["H", "4a", 0.0183, 0.127, 0.6536], ["H", "4a", 0.0528, 0.4449, 0.8367], ["H", "4a", 0.039, 0.1865, 0.8755], ["H", "4a", 0.1245, 0.3994, 0.2729], ["H", "4a", 0.1728, 0.1322, 0.5777], ["H", "4a", 0.1845, 0.0571, 0.9078], ["H", "4a", 0.3009, 0.4704, 0.5765], ["H", "4a", 0.3119, 0.3368, 0.4648], ["H", "4a", 0.3594, 0.3387, 0.9334], ["H", "4a", 0.3777, 0.468, 0.821], ["H", "4a", 0.4182, 0.3195, 0.613], ["H", "4a", 0.4382, 0.1005, 0.7996], ["P", "4a", 0.2716, 0.1537, 0.1587], ["O", "4a", 0.1662, 0.0358, 0.1995], ["O", "4a", 0.1822, 0.2189, 0.0364], ["O", "4a", 0.3138, 0.2632, 0.2536], ["Se", "4a", 0.4627, 0.0364, 0.1079]], "relaxed_in": "r²SCAN+rVV10", "starting_structure": "a measured one from the Crystallography Open Database"}, "values": {"filled_shells": {"C 2p": {"electrons_per_atom": 3.0, "centre_eV": -4.5, "lower_mark_eV": -7.8, "upper_mark_eV": -2.1}, "H 1s": {"electrons_per_atom": 0.7, "centre_eV": -4.83, "lower_mark_eV": -9.9, "upper_mark_eV": -2.2}, "P 3p": {"electrons_per_atom": 1.4, "centre_eV": -5.67, "lower_mark_eV": -9.7, "upper_mark_eV": -2.4}, "O 2p": {"electrons_per_atom": 4.6, "centre_eV": -3.75, "lower_mark_eV": -7.5, "upper_mark_eV": -1.5}, "Se 4p": {"electrons_per_atom": 4.2, "centre_eV": -1.65, "lower_mark_eV": -5.4, "upper_mark_eV": 0.0}}, "shares_within_0.3_eV_of_the_valence_band_top_percent": {"Se 4p": 84, "O 2p": 7, "H 1s": 4, "C 2p": 3, "P 3p": 1, "the rest": 1}, "shares_within_0.3_eV_of_the_conduction_band_bottom_percent": {"Se 4p": 31, "C 2p": 18, "H 1s": 8, "P 3p": 5, "O 2p": 4, "the rest": 33}, "shares_of_the_highest_filled_state_percent": {"Se 4p": 83, "O 2p": 7, "H 1s": 4, "C 2p": 4, "P 3p": 1, "the rest": 1}, "shares_of_the_lowest_empty_state_percent": {"Se 4p": 31, "C 2p": 19, "H 1s": 9, "P 3p": 4, "O 2p": 3, "the rest": 34}}, "ground_state": {"method": "r²SCAN+rVV10", "program": "our DFT code", "energy_above_hull_meV_per_atom": 116, "magnetic_order": "none"}, "run_times": {"this_property": ["Our DFT code, r²SCAN+rVV10 single point with density of states (48 atoms, 48 k-points, 405-point k-mesh for the density of states): 95 s on 16 vCPUs (AMD EPYC)."]}}